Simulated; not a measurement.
{"material": "amorphous Be₀.₈Al₀.₂O₁.₁ on InGaAs₂", "family": "amorphous insulators on silicon, germanium and other cubic channels", "design": {"channel": "InGaAs2", "host": "Be", "guest": "Al", "share": 0.2, "nitrogen": 0}, "what": "one cell of amorphous Be₀.₈Al₀.₂O₁.₁", "formula": "Al14Be56O77", "method": "Quenched from the melt with the learned potential PET-MAD, which also gave the vibrations, and relaxed with its cell in r²SCAN (our DFT code). The gap with vibrations is from one snapshot, so its difference from the gap at rest is noisy. A gap is at Γ. It passes over one filled level for every 20 anions, and up to as many empty ones that are spread over fewer than ten atoms. The optical permittivity is from r²SCAN in VASP.", "check_against_measurements": {"summary": "This method failed its check, against internal photoemission from one group on 12 channels and photoemission from seven groups on silicon. Between channels, a change in the insulator's conduction edge over the channel's valence edge was 0.68 eV off (root mean square), where 0.5 was allowed and predicting no change gives 0.70. A change of insulator was 0.69 eV off for electrons, against 0.64, and 0.87 for holes, against 0.92. Without silica, both were about twice as far off as predicting no change. Against internal photoemission, the conduction edges of insulators other than silica lay 0.5 eV too low on silicon, on average, and 0.5 eV too high on germanium. Barriers for holes were 0.7 eV too high on average, and Al₂O₃'s and HfO₂'s on silicon 0.9 to 2.3 eV too high. Nine of the alloy channels weren't compared, SiGe among them. The channel's gap, which the barrier for electrons subtracts, is unchecked, as are the density, the permittivity and the bonds.", "properties": {}}, "caveats": ["By our own rule, a cell is partly crystallised if its cations' strongest Bragg peak is over half a perfect crystal's. Glassy ones have 0.15 to 0.4 of it, and some lie between.", "The hybrid's gaps of these glasses can miss those of real films by about 2 eV either way. Silica's is 9.9 eV against a measured 8.9 (Afanas'ev and Stesmans, 2000)."], "quench_ps": 15.3, "partly_crystallised": false, "density_g_cm3": 2.469, "optical_permittivity_zz": 2.599, "gap_ev": {"r2scan": 4.972, "hse06": 6.101, "dielectric_dependent_pbe0": 8.196, "dielectric_dependent_pbe0_with_vibrations": 8.062}, "cations": {"Al": {"anions_around": 4.071, "median_bond_angstrom": 1.775}, "Be": {"anions_around": 3.571, "median_bond_angstrom": 1.608}}, "largest_force_left_ev_angstrom": 0.027, "structure_from_learned_potential": {"lattice_angstrom": [[11.256, 0.0, 0.0], [0.0, 11.256, 0.0], [0.0, 0.0, 11.256]], "sites_fractional": [["O", 0.4924, 0.3498, 0.6011], ["O", 0.3226, 0.6363, 0.971], ["Be", 0.583, 0.9697, 0.9394], ["O", 0.6773, 0.4366, 0.7779], ["O", 0.1777, 0.8203, 0.5232], ["O", 0.9132, 0.3439, 0.8582], ["Al", 0.9807, 0.2794, 0.505], ["Be", 0.0973, 0.0839, 0.3414], ["Be", 0.0447, 0.7977, 0.5858], ["Be", 0.4745, 0.0448, 0.5205], ["Be", 0.0974, 0.3786, 0.0759], ["O", 0.5138, 0.6469, 0.7743], ["O", 0.0321, 0.0577, 0.2269], ["O", 0.1055, 0.2985, 0.9452], ["Be", 0.3827, 0.7008, 0.7045], ["Be", 0.4505, 0.1683, 0.3004], ["O", 0.024, 0.9034, 0.692], ["O", 0.7131, 0.2756, 0.9743], ["Be", 0.1644, 0.2376, 0.8422], ["Be", 0.4741, 0.2428, 0.1258], ["O", 0.2843, 0.2464, 0.7813], ["O", 0.9186, 0.6643, 0.1694], ["O", 0.3888, 0.4417, 0.8427], ["Be", 0.794, 0.1308, 0.6375], ["Al", 0.6223, 0.3238, 0.6804], ["O", 0.7518, 0.0155, 0.6993], ["O", 0.0479, 0.6548, 0.6354], ["O", 0.6098, 0.0203, 0.517], ["O", 0.0178, 0.4865, 0.019], ["Al", 0.9487, 0.1684, 0.1511], ["Al", 0.2696, 0.4705, 0.7373], ["O", 0.4831, 0.1683, 0.438], ["Al", 0.274, 0.5684, 0.1028], ["O", 0.7039, 0.2247, 0.5944], ["O", 0.762, 0.8124, 0.2848], ["O", 0.4757, 0.2412, 0.9923], ["Be", 0.1249, 0.6399, 0.7541], ["O", 0.7365, 0.6526, 0.8518], ["O", 0.2899, 0.2548, 0.512], ["Be", 0.5319, 0.5846, 0.1549], ["O", 0.2311, 0.6392, 0.3854], ["Al", 0.0374, 0.0587, 0.6671], ["Be", 0.9802, 0.2245, 0.9035], ["O", 0.2699, 0.628, 0.7513], ["Be", 0.421, 0.2357, 0.5463], ["Be", 0.9325, 0.9659, 0.9937], ["O", 0.8853, 0.4433, 0.5963], ["O", 0.6902, 0.6103, 0.6144], ["Be", 0.1405, 0.0311, 0.8734], ["O", 0.3302, 0.8056, 0.2687], ["O", 0.0664, 0.9489, 0.9448], ["Be", 0.6654, 0.7415, 0.5932], ["Be", 0.6089, 0.1987, 0.9285], ["Be", 0.2913, 0.1093, 0.7095], ["O", 0.9308, 0.1572, 0.6061], ["Be", 0.6911, 0.1643, 0.2396], ["O", 0.3885, 0.2733, 0.2265], ["O", 0.1894, 0.0644, 0.6055], ["Al", 0.0246, 0.4967, 0.6284], ["Be", 0.9597, 0.3856, 0.2752], ["O", 0.115, 0.732, 0.8555], ["O", 0.9753, 0.8439, 0.4663], ["O", 0.6891, 0.068, 0.9337], ["O", 0.3019, 0.4685, 0.586], ["O", 0.3801, 0.9394, 0.4892], ["Be", 0.9081, 0.5732, 0.2942], ["O", 0.5509, 0.9312, 0.0732], ["Be", 0.6793, 0.9358, 0.5978], ["Al", 0.4525, 0.5776, 0.9017], ["O", 0.6147, 0.4911, 0.2217], ["Be", 0.0948, 0.8594, 0.4031], ["Be", 0.5412, 0.795, 0.7761], ["Be", 0.045, 0.7108, 0.1808], ["Be", 0.4478, 0.734, 0.2803], ["Be", 0.2627, 0.7172, 0.8686], ["O", 0.0828, 0.8203, 0.2659], ["O", 0.1867, 0.9853, 0.3851], ["Be", 0.2389, 0.9482, 0.5266], ["O", 0.7747, 0.5063, 0.0236], ["O", 0.5286, 0.7727, 0.3963], ["Be", 0.0126, 0.925, 0.1992], ["Be", 0.5085, 0.0259, 0.1603], ["Be", 0.732, 0.4711, 0.1575], ["O", 0.2526, 0.4267, 0.3511], ["Al", 0.4164, 0.2896, 0.8592], ["Be", 0.7622, 0.3127, 0.3999], ["Be", 0.2619, 0.7094, 0.5023], ["O", 0.0231, 0.3022, 0.1741], ["Be", 0.6315, 0.7758, 0.3066], ["O", 0.9231, 0.1268, 0.9926], ["Be", 0.4708, 0.8081, 0.5224], ["O", 0.7524, 0.8276, 0.5397], ["Be", 0.6953, 0.6192, 0.9833], ["Be", 0.8286, 0.7842, 0.151], ["Al", 0.7819, 0.528, 0.517], ["Be", 0.7435, 0.9701, 0.8291], ["Be", 0.7492, 0.7831, 0.9043], ["O", 0.166, 0.6585, 0.1608], ["O", 0.0962, 0.3834, 0.5448], ["O", 0.0282, 0.5063, 0.3225], ["Al", 0.7729, 0.3976, 0.9018], ["O", 0.0691, 0.1383, 0.8052], ["Be", 0.5071, 0.101, 0.7502], ["O", 0.553, 0.2278, 0.7926], ["O", 0.9148, 0.8941, 0.1133], ["O", 0.8608, 0.8835, 0.8839], ["O", 0.4686, 0.5016, 0.4164], ["O", 0.1068, 0.4789, 0.772], ["O", 0.3741, 0.809, 0.8101], ["Be", 0.9087, 0.5319, 0.091], ["Al", 0.3326, 0.9417, 0.3362], ["Be", 0.3561, 0.5315, 0.3427], ["O", 0.4204, 0.1107, 0.6444], ["Be", 0.3697, 0.942, 0.8331], ["Be", 0.2147, 0.7315, 0.2689], ["Be", 0.5889, 0.4711, 0.3569], ["O", 0.2317, 0.4183, 0.1158], ["Al", 0.0119, 0.8467, 0.8388], ["Be", 0.1953, 0.1658, 0.5071], ["O", 0.3934, 0.5817, 0.2121], ["O", 0.8536, 0.463, 0.2146], ["O", 0.701, 0.1979, 0.367], ["Be", 0.154, 0.526, 0.3507], ["O", 0.2602, 0.0199, 0.8177], ["Be", 0.6301, 0.1516, 0.4743], ["O", 0.8454, 0.6274, 0.4115], ["O", 0.5649, 0.1526, 0.1856], ["O", 0.7277, 0.7539, 0.0472], ["O", 0.3786, 0.7145, 0.5686], ["O", 0.5591, 0.7282, 0.1938], ["O", 0.4048, 0.0393, 0.2493], ["Be", 0.6662, 0.5837, 0.7521], ["O", 0.4819, 0.0163, 0.8508], ["O", 0.5575, 0.5807, 0.0131], ["Be", 0.2326, 0.3794, 0.4978], ["O", 0.6938, 0.428, 0.4351], ["Be", 0.6076, 0.809, 0.0942], ["Be", 0.2854, 0.3597, 0.2301], ["O", 0.639, 0.8619, 0.8578], ["O", 0.5645, 0.8274, 0.6388], ["O", 0.0842, 0.1799, 0.4321], ["O", 0.8971, 0.3142, 0.3821], ["O", 0.7949, 0.1536, 0.1584], ["Al", 0.8388, 0.7854, 0.4214], ["Be", 0.4324, 0.4554, 0.5388], ["Be", 0.776, 0.153, 0.0161], ["Be", 0.0284, 0.421, 0.8963]]}, "structure_after_r2scan": {"lattice_angstrom": [[11.332, -0.032, -0.026], [-0.032, 11.216, -0.105], [-0.026, -0.105, 11.188]], "sites_fractional": [["O", 0.4937, 0.3504, 0.6036], ["O", 0.3156, 0.6412, 0.9787], ["Be", 0.5843, 0.9667, 0.9352], ["O", 0.6876, 0.4328, 0.7767], ["O", 0.1771, 0.8227, 0.5213], ["O", 0.9134, 0.3385, 0.8585], ["Al", 0.9855, 0.2712, 0.4989], ["Be", 0.1048, 0.0817, 0.3335], ["Be", 0.0469, 0.7951, 0.5854], ["Be", 0.4757, 0.045, 0.5201], ["Be", 0.0972, 0.3759, 0.076], ["O", 0.4873, 0.685, 0.7893], ["O", 0.0376, 0.056, 0.2197], ["O", 0.1055, 0.2955, 0.9464], ["Be", 0.3616, 0.7213, 0.7219], ["Be", 0.4511, 0.1673, 0.3009], ["O", 0.0273, 0.9014, 0.6925], ["O", 0.7122, 0.2764, 0.9789], ["Be", 0.1669, 0.2391, 0.8414], ["Be", 0.4739, 0.2433, 0.1249], ["O", 0.2813, 0.271, 0.7747], ["O", 0.9194, 0.663, 0.1702], ["O", 0.3967, 0.4529, 0.8414], ["Be", 0.7969, 0.1303, 0.634], ["Al", 0.6234, 0.3208, 0.6802], ["O", 0.7571, 0.0161, 0.6974], ["O", 0.0508, 0.6537, 0.6331], ["O", 0.6099, 0.0202, 0.5175], ["O", 0.0175, 0.4837, 0.0201], ["Al", 0.9501, 0.1661, 0.1502], ["Al", 0.2688, 0.4665, 0.7394], ["O", 0.4852, 0.1686, 0.4385], ["Al", 0.274, 0.5644, 0.1055], ["O", 0.7062, 0.2237, 0.5929], ["O", 0.7605, 0.8119, 0.284], ["O", 0.4736, 0.2456, 0.9904], ["Be", 0.1185, 0.633, 0.7587], ["O", 0.7413, 0.6526, 0.8492], ["O", 0.2906, 0.2529, 0.5094], ["Be", 0.533, 0.5832, 0.1533], ["O", 0.2346, 0.6376, 0.3903], ["Al", 0.0373, 0.0561, 0.6642], ["Be", 0.9812, 0.2212, 0.9013], ["O", 0.2601, 0.6252, 0.7586], ["Be", 0.4209, 0.2364, 0.5465], ["Be", 0.9356, 0.9661, 0.9934], ["O", 0.8816, 0.452, 0.6006], ["O", 0.6909, 0.6092, 0.6134], ["Be", 0.1401, 0.039, 0.875], ["O", 0.3316, 0.8022, 0.2675], ["O", 0.0703, 0.9511, 0.9434], ["Be", 0.6666, 0.7401, 0.5869], ["Be", 0.6073, 0.2004, 0.93], ["Be", 0.2905, 0.1212, 0.7075], ["O", 0.9328, 0.1529, 0.599], ["Be", 0.6916, 0.1633, 0.2359], ["O", 0.3888, 0.2707, 0.2275], ["O", 0.19, 0.0654, 0.6061], ["Al", 0.0239, 0.4954, 0.6259], ["Be", 0.9588, 0.3848, 0.2755], ["O", 0.0947, 0.7189, 0.8659], ["O", 0.9765, 0.8437, 0.4647], ["O", 0.6861, 0.07, 0.9317], ["O", 0.3022, 0.4678, 0.5864], ["O", 0.3817, 0.9402, 0.4888], ["Be", 0.9077, 0.572, 0.2935], ["O", 0.5527, 0.928, 0.0689], ["Be", 0.681, 0.9355, 0.5958], ["Al", 0.446, 0.5936, 0.9047], ["O", 0.6137, 0.4888, 0.2192], ["Be", 0.0955, 0.8598, 0.4027], ["Be", 0.5625, 0.7966, 0.7695], ["Be", 0.0468, 0.7055, 0.1838], ["Be", 0.447, 0.7278, 0.2797], ["Be", 0.2414, 0.7194, 0.8791], ["O", 0.0855, 0.8194, 0.2647], ["O", 0.192, 0.9864, 0.3824], ["Be", 0.2424, 0.9484, 0.5274], ["O", 0.7745, 0.5076, 0.0225], ["O", 0.528, 0.7648, 0.4001], ["Be", 0.0171, 0.9221, 0.1954], ["Be", 0.5112, 0.0243, 0.1568], ["Be", 0.7314, 0.4683, 0.156], ["O", 0.2509, 0.425, 0.3502], ["Al", 0.4185, 0.3001, 0.8574], ["Be", 0.7627, 0.3097, 0.4005], ["Be", 0.2598, 0.7098, 0.51], ["O", 0.0234, 0.3012, 0.1751], ["Be", 0.6304, 0.7741, 0.3089], ["O", 0.9223, 0.1247, 0.9903], ["Be", 0.4696, 0.8049, 0.5265], ["O", 0.7546, 0.8267, 0.5376], ["Be", 0.6953, 0.6191, 0.981], ["Be", 0.8293, 0.784, 0.1507], ["Al", 0.7827, 0.5277, 0.5124], ["Be", 0.7479, 0.972, 0.8275], ["Be", 0.7563, 0.7848, 0.9048], ["O", 0.165, 0.6475, 0.1706], ["O", 0.0945, 0.3802, 0.5428], ["O", 0.0267, 0.5066, 0.325], ["Al", 0.7766, 0.3929, 0.9048], ["O", 0.0665, 0.1398, 0.8016], ["Be", 0.5037, 0.0977, 0.7517], ["O", 0.5526, 0.2268, 0.7933], ["O", 0.9166, 0.892, 0.112], ["O", 0.8643, 0.8858, 0.8837], ["O", 0.4686, 0.4986, 0.4183], ["O", 0.1019, 0.4751, 0.7714], ["O", 0.3119, 0.8254, 0.8188], ["Be", 0.9091, 0.5306, 0.0903], ["Al", 0.336, 0.9398, 0.3346], ["Be", 0.3559, 0.5297, 0.3463], ["O", 0.4184, 0.1142, 0.6454], ["Be", 0.3543, 0.9502, 0.841], ["Be", 0.2179, 0.7266, 0.2738], ["Be", 0.5872, 0.4681, 0.3556], ["O", 0.2331, 0.4135, 0.1147], ["Al", 0.0129, 0.845, 0.839], ["Be", 0.1976, 0.1616, 0.5027], ["O", 0.395, 0.5801, 0.2147], ["O", 0.8526, 0.4602, 0.2134], ["O", 0.7011, 0.194, 0.3653], ["Be", 0.1534, 0.5255, 0.3502], ["O", 0.2646, 0.0539, 0.8314], ["Be", 0.6309, 0.1504, 0.4734], ["O", 0.8429, 0.6275, 0.4084], ["O", 0.5664, 0.1531, 0.1796], ["O", 0.7288, 0.7539, 0.046], ["O", 0.3723, 0.7243, 0.5815], ["O", 0.5591, 0.7283, 0.1939], ["O", 0.4109, 0.0357, 0.2488], ["Be", 0.7051, 0.5708, 0.7456], ["O", 0.4814, 0.0024, 0.8432], ["O", 0.5575, 0.5847, 0.0108], ["Be", 0.2321, 0.3781, 0.4974], ["O", 0.6933, 0.4258, 0.432], ["Be", 0.6084, 0.8062, 0.0932], ["Be", 0.2846, 0.3558, 0.2299], ["O", 0.6506, 0.8635, 0.8548], ["O", 0.5705, 0.8293, 0.6356], ["O", 0.0887, 0.1775, 0.4252], ["O", 0.8967, 0.3124, 0.3826], ["O", 0.797, 0.1517, 0.158], ["Al", 0.8406, 0.786, 0.4187], ["Be", 0.4322, 0.4556, 0.5422], ["Be", 0.7754, 0.1523, 0.0156], ["Be", 0.0283, 0.4187, 0.8949]]}, "run_times": ["r²SCAN and HSE06 on the channel's crystal in our DFT code (8 atoms): 279 s on 16 vCPUs (AMD EPYC).", "melt, quench and vibrations of the glass with PET-MAD, 6 runs (147 atoms): 2,526 to 6,368 s each on 4 vCPUs (AMD EPYC).", "r²SCAN relaxation of the glass in our DFT code, 6 runs (147 atoms): 114 to 233 s each on 16 vCPUs (AMD EPYC).", "levels of the glass in our DFT code, once with HSE06 and twice with dielectric-dependent PBE0, 6 runs (147 atoms): 139 to 283 s each on 16 vCPUs (AMD EPYC, Intel Xeon).", "melt and quench of the insulator on the channel with PET-MAD, 10 runs (289 atoms): 816 to 2,009 s each on 16 vCPUs (AMD EPYC, Intel Xeon).", "r²SCAN relaxation of the stack in our DFT code, 10 runs (289 atoms): 295 to 456 s each on 16 vCPUs (Intel Xeon)."]}